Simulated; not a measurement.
{"formula": "Li6AuSn", "space_group": "R-3m", "property": "Bader charges", "method": {"name": "r²SCAN, with Bader's analysis of the density", "program": "our DFT code", "known_error": "In our tests on over 100 crystals, our DFT code's and VASP's mean charges of an element differed by 0.01 e in the median, and by about 0.3 e at most, in perchlorates, where our DFT code's match a calculation with all the electrons."}, "notes": ["A Bader charge is not an oxidation state: in a salt it's usually smaller, and in an alloy it also counts how the atoms share the space.", "Our own script averages the atoms' charges, and gives any maximum of the density on a bond between two like atoms of a non-metal or metalloid to those atoms.", "Electrons between the atoms, as in an electride, count as an atom's unless the density has a maximum there.", "The values leave out spin–orbit coupling."], "structure": {"cell": {"a": 4.577, "c": 22.016}, "sites": [["Li", "6c", 0, 0, 0.1209], ["Li", "6c", 0, 0, 0.2417], ["Li", "6c", 0, 0, 0.3712], ["Au", "3a", 0, 0, 0], ["Sn", "3b", 0, 0, 0.5]], "relaxed_in": "r²SCAN", "starting_structure": "a calculated one from the Alexandria database"}, "values": {"mean_charges_e": {"Li": 0.85, "Au": -2.3, "Sn": -2.79}, "mean_basin_volumes_Å3": {"Li": 3.9, "Au": 51.6, "Sn": 58.2}}, "ground_state": {"method": "r²SCAN", "program": "our DFT code", "energy_above_hull_meV_per_atom": 12, "magnetic_order": "none"}, "run_times": {"this_property": ["Our DFT code, r²SCAN single point with Bader charges (8 atoms, 864 k-points): 20 s on 4 vCPUs (Intel Xeon)."]}}